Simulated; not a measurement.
{"formula": "La2Au3", "space_group": "Cmcm", "property": "relaxed structure and formation energy", "method": {"name": "r²SCAN", "program": "our DFT code", "known_error": "On alloys and other crystals with few anions or none in our tests, it missed measured formation enthalpies by 0.05 eV per atom and volumes by 1.5% on average. Its competing phases and elements may have used any of our builds. Put on one zero, their energies agreed within 0.13 meV per atom in nine of ten, but about one magnetic run in fifty ended in another state."}, "notes": ["A learned potential took the relaxation's first steps, and DFT finished it. No distortion of lower symmetry was looked for, except any that an order of spins or orbitals brings, so the crystal may be unstable against one.", "The values with spin–orbit coupling rest on a further run, with no atom moved. All the others leave it out. In our tests on six compounds, our DFT code and VASP differed by 0.01 eV per atom on average in the coupling's effect on the formation energy.", "The hull is built from a list of measured and predicted phases of these elements, in the same method. Most of those were relaxed by a learned potential and then loosely by DFT, which in a few left the potential's cell as it was.", "In our tests the cohesive energies of 22 transition metals missed by 0.4 eV per atom on average, and a compound carries its elements' errors in proportion.", "The states at the Fermi level are averaged over about 0.1 eV.", "A label such as La1 counts that element's sites, in the structure's order.", "The formation energy is relative to double hcp La and fcc Au.", "Our list of phases has no other structure of this formula, so none was compared."], "values": {"formation_energy_eV_per_atom": -0.886, "energy_above_hull_meV_per_atom": 12, "cohesive_energy_eV_per_atom": 4.51, "band_gap_eV": 0.0, "states_at_fermi_level_per_eV_per_atom": 0.82, "unenhanced_sommerfeld_coefficient_mJ_per_K2_per_mol_of_atoms": 1.92, "density_g_per_cm3": 11.08, "volume_Å3_per_atom": 26.03, "magnetic_order": "none", "formation_energy_with_spin_orbit_eV_per_atom": -0.907, "band_gap_with_spin_orbit_eV": 0.0, "states_at_fermi_level_with_spin_orbit_per_eV_per_atom": 0.76, "dimensions_of_bonding": 3, "is_polar": false, "nearest_neighbours_Å": {"Au–Au": 2.73, "La–Au": 3.07}, "neighbours": {"La1": "12 Au at 3.29 to 3.78 Å and 2 La at 3.90 Å", "La2": "7 Au (4 at 3.07, 2 at 3.09 and 1 at 3.35 Å) and 2 La at 3.90 Å", "Au1": "3 Au (1 at 2.73 and 2 at 2.93 Å) and 6 La (2 at 3.09 and 4 at 3.34 Å)", "Au2": "3 Au at 2.73 Å and 6 La (4 at 3.29 and 2 at 3.39 Å)", "Au3": "2 Au at 2.93 Å and 7 La (4 at 3.07, 1 at 3.35 and 2 at 3.78 Å)"}, "lowest_mixture_of_other_formulas": [{"formula": "La3Au4", "space_group": "R-3", "share_of_atoms": 0.7, "formation_energy_eV_per_atom": -0.904, "structure_is_by_analogy": true}, {"formula": "LaAu2", "space_group": "Imma", "share_of_atoms": 0.3, "formation_energy_eV_per_atom": -0.883, "structure_is_from": "the Materials Project"}], "energy_above_that_mixture_meV_per_atom": 12}, "structure": {"cell": {"a": 3.901, "b": 28.959, "c": 4.609}, "sites": [["La", "4c", 0, 0.0705, 0.25], ["La", "4c", 0, 0.7978, 0.25], ["Au", "4c", 0, 0.3806, 0.25], ["Au", "4c", 0, 0.4749, 0.25], ["Au", "4c", 0, 0.6821, 0.25]], "relaxed_in": "r²SCAN", "before_relaxation": {"source": "a calculated one from the Alexandria database", "space_group": "Cmcm", "cell": {"a": 3.851, "b": 28.847, "c": 4.729}, "sites": [["La", "4c", 0, 0.0709, 0.25], ["La", "4c", 0, 0.797, 0.25], ["Au", "4c", 0, 0.3806, 0.25], ["Au", "4c", 0, 0.4759, 0.25], ["Au", "4c", 0, 0.6816, 0.25]]}}, "notes_on_the_results": {"notes": ["The relaxed crystal is itself among the listed phases, one from Alexandria.", "No lower state came from starting with parallel or opposed spins."]}, "run_times": {"relaxation_and_ground_state": ["The learned potential PET-MAD, first guess at the structure, which DFT may not use (10 atoms): 12 s on 4 vCPUs (AMD EPYC).", "Our DFT code, r²SCAN single point, 10 runs (10 atoms): from 11 s (140 k-points, light settings) to 58 s (140 k-points, spin-polarised, light settings) on 4 vCPUs (Intel Xeon), summing to 4.9 min.", "Our DFT code, r²SCAN single point, 3 runs: from 17 s (10 atoms, 495 k-points) to 65 s (20 atoms, 100 k-points, spin-polarised, light settings) on 16 vCPUs (Intel Xeon), summing to 2.1 min.", "Our DFT code, r²SCAN relaxation, 2 runs (10 atoms): 25 s (160 k-points, 6 steps) and 37 s (495 k-points, 5 steps) on 16 vCPUs (Intel Xeon).", "Our DFT code, r²SCAN single point with band energies (10 atoms, 200 k-points, bands at 179 k-points): 32 s on 16 vCPUs (Intel Xeon).", "Our DFT code, r²SCAN single point with density of states (10 atoms, 100 k-points, 800-point k-mesh for the density of states): 20 s on 16 vCPUs (Intel Xeon).", "Our DFT code, r²SCAN+SOC single point with density of states (10 atoms, 100 k-points, 800-point k-mesh for the density of states): 79 s on 16 vCPUs (Intel Xeon).", "Together these used 1.8 vCPU-hours."]}}